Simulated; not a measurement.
{"formula": "RbSb2S4", "space_group": "P-1", "property": "band gap", "method": {"name": "HSE06, without phonons or spin–orbit coupling, but for the values that name the coupling", "program": "dft", "known_error": "In our tests on 150 semiconductors to which it gave 1 to 4 eV, HSE06 missed the measured gap by 0.3 eV on average, and was up to about 1 eV too narrow in ionic ones."}, "notes": ["HSE06's band edges were sought on its k-mesh, at points where the ground state's bands lie at or near their edges, and where its own levels pointed to a narrower gap. So a place that symmetry doesn't fix is usually taken from those bands, and is only rough.", "The change that spin–orbit coupling makes to the gap is from HSE06 made self-consistent with it.", "Coordinates of k are in the reciprocal axes of the conventional cell."], "values": {"band_gap_eV": 1.88, "gap_type": "indirect", "valence_top_at": "zone-boundary point k = (0, 0, 0.5)", "conduction_bottom_at": "zone-boundary point k = (0.5, 0.5, 0)", "least_direct_gap_eV": 2.33, "least_direct_gap_at": "near k = (0.53, 0.33, 0.08)", "band_gap_with_spin_orbit_eV": 1.87, "least_direct_gap_with_spin_orbit_eV": 2.31}, "structure": {"cell": {"a": 6.267, "b": 6.727, "c": 9.362, "alpha": 81.13, "beta": 87.52, "gamma": 75.16}, "sites": [["Rb", "2i", 0.1795, 0.1718, 0.0675], ["Sb", "2i", 0.1619, 0.1829, 0.5519], ["Sb", "2i", 0.4282, 0.5968, 0.6768], ["S", "2i", 0.088, 0.4817, 0.7215], ["S", "2i", 0.2114, 0.8484, 0.3978], ["S", "2i", 0.3132, 0.9295, 0.7734], ["S", "2i", 0.3993, 0.5783, 0.0763]], "relaxed_in": "r²SCAN+rVV10", "starting_structure": "a calculated one from the Open Quantum Materials Database"}, "ground_state": {"method": "r²SCAN+rVV10", "program": "dft", "energy_above_hull_meV_per_atom": 0, "band_gap_eV": 1.41, "band_gap_with_spin_orbit_eV": 1.4, "magnetic_order": "none"}, "run_times": {"this_property": ["HSE06 single point with band energies (14 atoms, 48 k-points, bands at 7 k-points): 86 s on 32 vCPUs (Intel Xeon).", "HSE06 single point with band energies (14 atoms, 12 k-points, bands at 3 k-points): 16 s on 16 vCPUs (Intel Xeon).", "HSE06+SOC single point with band energies (14 atoms, 12 k-points, bands at 3 k-points): 2.0 min on 16 vCPUs (Intel Xeon).", "Together these used 82 vCPU-minutes."]}}